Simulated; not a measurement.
{"formula": "SmAlO3", "space_group": "Pnma", "property": "band gap", "method": {"name": "HSE06, without phonons or spin–orbit coupling", "program": "our DFT code"}, "notes": ["Real 4f levels can lie within the gap, and absorb light below it.", "Coordinates of k are in the reciprocal axes of the conventional cell.", "The remaining notes are on the crystal's structure and ground state.", "Sm is calculated as trivalent, with its 4f electrons held in the core, so their moment and levels are left out. Its PAW file is pslibrary's, regenerated with an added f projector that was set by agreement with VASP.", "Sm's empty 4f level may really lie below the conduction band, and narrow the gap."], "values": {"band_gap_eV": 6.19, "gap_type": "indirect, but nearly direct", "valence_top_at": "zone-boundary point k = (0.5, 0, 0.5)", "conduction_bottom_at": "Γ", "least_direct_gap_eV": 6.21, "least_direct_gap_at": "Γ"}, "structure": {"cell": {"a": 5.291, "b": 7.47, "c": 5.283}, "sites": [["Sm", "4c", 0.0292, 0.25, 0.4927], ["Al", "4a", 0, 0, 0], ["O", "4c", 0.4896, 0.25, 0.568], ["O", "8d", 0.2229, 0.5364, 0.7237]], "relaxed_in": "r²SCAN", "starting_structure": "a measured one from the Crystallography Open Database"}, "ground_state": {"method": "r²SCAN", "program": "our DFT code", "energy_above_hull_meV_per_atom": 0, "band_gap_eV": 5.17, "magnetic_order_without_4f_moments": "none"}, "notes_on_the_results": {"on_the_method": {"known_error": "In our tests on 19 crystals other than halides to which it gave over 6 eV, HSE06 missed the measured gap, mostly an edge of absorption, by 0.65 eV on average, and was usually too narrow."}}, "run_times": {"this_property": ["Our DFT code, HSE06 single point with band energies (20 atoms, 24 k-points, bands at 5 k-points): 56 s on 16 vCPUs (AMD EPYC)."]}}